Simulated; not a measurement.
{"formula": "BiFeO3", "space_group": "P4mm", "property": "magnetic ordering temperature, exchange couplings and magnons", "method": {"name": "r²SCAN linear response, with a classical Monte Carlo", "program": "The DFT code and UppASD 6.0.2"}, "notes": ["The spins are turned slightly, with all the electrons free to relax, and the energy is mapped on E = −Σ J e·e over pairs of unit vectors, so a positive J favours parallel spins.", "The magnons are from linear spin-wave theory without anisotropy.", "The response leaves out the U with which the crystal was relaxed.", "The Curie–Weiss temperature is much rougher than an ordering temperature, and can have the wrong sign where couplings compete.", "A coupling's neighbours are the number of such pairs that an atom of its first site has, on average.", "With the same couplings, quantum spins S would have mean-field and Curie–Weiss temperatures (S + 1)/S times as large as these classical ones.", "An element's sites are numbered as they come in the structure.", "The values leave out spin–orbit coupling.", "The remaining notes are on the crystal's structure and ground state.", "In our tests on oxides, the gap in r²SCAN with a U missed measured ones by 0.5 eV on average, and was about as often too wide as too narrow.", "r²SCAN+U can choose the wrong magnetic order, or give one to a crystal that really has none."], "structure": {"cell": {"a": 3.721, "c": 4.788}, "sites": [["Bi", "1a", 0, 0, 0], ["Fe", "1b", 0.5, 0.5, 0.4299], ["O", "1b", 0.5, 0.5, 0.8123], ["O", "2c", 0.5, 0, 0.2826]], "relaxed_in": "r²SCAN+U (U = 2.5 eV on Fe)", "starting_structure": "a calculated one from the Open Quantum Materials Database"}, "values": {"neel_temperature_K": 386, "mean_field_temperature_K": 638, "curie_weiss_temperature_K": -746, "model_keeps_the_order": true, "magnon_bandwidth_meV": 70, "fastest_magnon_speed_km_per_s": 28, "slowest_magnon_speed_km_per_s": 12, "mean_spins_with_what_they_induce_μB": {"Fe": 4.82}, "chief_couplings": [{"pair": "Fe–Fe", "distance_Å": 3.72, "neighbours": 4, "spins": "opposed", "J_meV": -41.4}, {"pair": "Fe–Fe", "distance_Å": 4.79, "neighbours": 2, "spins": "parallel", "J_meV": -2.1}, {"pair": "Fe–Fe", "distance_Å": 5.26, "neighbours": 4, "spins": "parallel", "J_meV": -2.4}, {"pair": "Fe–Fe", "distance_Å": 6.06, "neighbours": 8, "spins": "opposed", "J_meV": -1.6}]}, "measured": ["Measured on BiFeO3 (R3c): Néel temperature 370 °C (G-type).", "Measured on BiFeO3 (R3c): Néel temperature 650 K (approximate, neutron diffraction).", "Measured on BiFeO3 (rhombohedrally distorted perovskite, R3c): Néel temperature 370 °C.", "Measured on FeBiO3 (R3c): highest magnon energy 72.5 meV (at 5 K, by inelastic neutron scattering, on co-aligned single crystals)."], "ground_state": {"method": "r²SCAN+U", "program": "dft", "energy_above_hull_meV_per_atom": 19, "magnetic_order": "antiferromagnetic"}, "notes_on_the_results": {"notes": ["In this calculation it is an insulator. The moment on O1 (0.30 μB) counts as induced, and not as a spin. Induced moments are by Hirshfeld's partitioning.", "All of one atom's couplings add up to: Fe +165 meV. In such a sum each counts as positive where it favours this order. The model fades them out between 7 and 14 Å, and each sum is of the faded ones, though the chief couplings are given whole. In the model, parallel spins lie 179 meV per spin above this order, with the structure held.", "In the model this order is stable against every small turn, so no spiral, canting or other order lies lower.", "The response is on a k-mesh of 128 points, with a smearing of 0.05 eV.", "For Cr, Mn, Fe and Ni, r²SCAN's couplings are usually too strong (judging by Alaei et al., arXiv:2504.15764). Classical spins order too low, which partly hides that in the temperature.", "The remaining notes are on the crystal's structure and ground state.", "The ground state's band gap isn't given, since it didn't pass our checks.", "The gap with spin–orbit coupling isn't given, since it didn't pass our checks.", "Another structure of this formula, a measured one (COD 2102909) in space group R3c, lies 15 meV per atom below the crystal."]}, "run_times": {"this_property": ["r²SCAN single point (10 atoms, 108 k-points, spin-polarised, light settings): 7 s on 4 vCPUs (AMD EPYC).", "r²SCAN single point with exchange couplings (10 atoms, 128 k-points, spin-polarised): 4.5 min on 4 vCPUs (Intel Xeon).", "UppASD, classical Heisenberg Monte Carlo temperature scan with the model's ground state and spin waves (2 spins and 160 couplings per cell, supercells of some thousands of spins): 2.4 min on 2 vCPUs (AMD EPYC).", "Together these used 23 vCPU-minutes."]}}